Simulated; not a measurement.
{"formula": "Mn2CoNi", "space_group": "P4/mmm", "property": "optical response and colour of a metal", "method": {"name": "r²SCAN", "program": "dft", "known_error": "In our tests on 21 metals, its reflectance near 633 nm missed the measured one by 4 percentage points in the median, but by 19 to 28 in copper, TiN and AuAl₂, and in an earlier test by 38 in VN."}, "notes": ["The spectrum is that of independent particles, without local fields or spin–orbit coupling. The free electrons' damping isn't calculated, but taken as 0.1 eV. The transitions between bands are smeared by 0.1 eV, and their lifetimes, which would smooth peaks and dips, are left out.", "A reflectance is a flat surface's at normal incidence, and the colour is that of its mirror reflection in daylight. They and ε are means over polarisations. The film is free-standing and has that mean ε, and the sunlight is AM1.5G. The sphere is far smaller than the wavelength, and a value for a range is a mean over photon energy. The dip is the lowest clear local minimum from 390 to 750 nm, and its place is only rough.", "These are the figures of the magnetic order that is given, and can change much with that order. The plasma energy and colour can be far off if the moments are false.", "The lowest plasmon is taken as the first energy at which ε₁ rises through zero with an ε₂ under 2, or under 5 if that zero is sharp. The strongest peak of energy loss can lie far higher. Over 8 eV ε₁ often grazes zero, so the plasmon can be many eV wide, and another zero could have counted. Its energy hasn't been tested against measurement.", "The remaining notes are on the crystal's structure and ground state.", "r²SCAN puts the magnetic metals Cr, Fe and Co too low in energy beside many of their compounds, so one that has been made can seem unstable, most of all where that element is among its competing phases.", "r²SCAN can give a metal moments that are too large, or that the real one lacks, and can choose the wrong order.", "r²SCAN's large moments on Mn made several metals' volumes over 5% too large in our tests."], "structure": {"cell": {"a": 2.879, "c": 5.778}, "sites": [["Mn", "2g", 0, 0, 0.2436], ["Co", "1c", 0.5, 0.5, 0], ["Ni", "1d", 0.5, 0.5, 0.5]], "relaxed_in": "r²SCAN", "starting_structure": "a calculated one from the Alexandria database"}, "values": {"unscreened_plasma_energy_of_free_electrons_eV": 4.03, "least_unscreened_plasma_energy_over_polarisations_eV": 3.92, "polarisation_of_plasmon_and_onset": "none, as they are those of the mean ε", "lowest_plasmon_eV": 15.28, "interband_onset_eV": null, "reflectance_percent": {"450 nm": 48, "550 nm": 46, "633 nm": 48, "650 nm": 49}, "permittivity_at_633_nm": {"ε1": 3.8, "ε2": 17}, "dip_in_reflectance": {"wavelength_nm": 530, "reflectance_percent": 46}, "interband_ε2": {"0.5 eV": 27, "0.75 eV": 34, "1 eV": 31, "1.25 eV": 25, "1.5 eV": 24, "2 eV": 17, "3 eV": 19, "5 eV": 8.2}, "colour_CIELAB": {"L*": 74, "a*": 2, "b*": -1, "C*": 2}, "sunlight_absorbed_by_an_opaque_piece_percent": 46, "daylight_through_a_10_nm_film_percent": 26, "width_of_hyperbolic_range_eV": 0.0, "absorption_of_a_small_sphere_in_water_um2_per_um3": {"400 to 700 nm": 12, "700 to 1350 nm": 5.6}, "mean_interband_ε2_from_800_to_2500_nm": 29}, "ground_state": {"method": "r²SCAN", "program": "dft", "energy_above_hull_meV_per_atom": 23, "magnetic_order": "ferromagnetic"}, "notes_on_the_results": {"notes": ["The free electrons' plasma energy is 4.03 eV (4.1 across c and 3.9 along c). The mean ε₁ first rises through zero at 0.87 eV, but with an ε₂ of 35 that is too damped to count as a plasmon. The lowest zero that is sharp, or has little loss, is the plasmon at 15.28 eV.", "Up to 8 eV, the mean ε₂ of the transitions between bands has a local peak of 35 at 0.7 eV. It is already over 1 at 0.3 eV, the lowest energy that is looked at, so no onset is given. A clear window, in which it stays under 1 just above the plasmon, is looked for only where the plasmon lies under 5 eV.", "At 633 nm, depending on the polarisation, it reflects 47% across c and 50% along c, a contrast of 3 points.", "The absorption of a small sphere of it in water has no strong, clear peak between 0.5 and 5 eV, but rises to 64 μm² per μm³ by 5 eV. The sphere's plasmon needs ε₁ near −3.5 and a small ε₂.", "From 3.19 eV to 3.54 eV, ε₁ is negative for one polarisation and positive for another, and that is the widest of several such stretches. But to count as hyperbolic it has to be larger in size than ε₂ in both, and no such range is 0.05 eV wide. Within that stretch it comes nearest at 3.27 eV, where ε is 1.1 + 19i across c and −1.1 + 18i along c."]}, "run_times": {"this_property": ["r²SCAN single point with independent-particle optics (4 atoms, 4,096 k-points, 75 bands, k·p interpolation between the k-points, spin-polarised): 1.8 min on 4 vCPUs (AMD EPYC)."]}}